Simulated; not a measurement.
{"formula": "Sr2HgNpO6", "space_group": "C2/m", "property": "magnetic ground state among collinear orders", "method": {"name": "r²SCAN", "program": "dft", "known_error": "On compounds of Ce, Yb and the actinides in our tests, it told rightly whether a magnet has a net moment or is an antiferromagnet in 29 of 41, and gave moments to 30 of 43 that have no magnetic order."}, "notes": ["The moments are spins alone, and a site's is that within a sphere whose radius is about 0.4 of its atom's shortest bond.", "A label such as O1 counts that element's sites, in the structure's order.", "The values with spin–orbit coupling rest on a further run, with no atom moved and the spins started along c. All the others leave it out. A small change in an actinide's spin doesn't show that the coupling matters little.", "A partly filled 5f shell has several states in r²SCAN, and a calculation can end in one that is up to 0.1 eV per atom above the lowest, with another gap and another ranking of the magnetic orders.", "The moments on neptunium are the spins alone, without the orbital moment, which opposes the spin and is usually as large or larger. The real moments on neptunium, and their order, may be quite different, or they may vanish.", "r²SCAN puts the filled 5f levels of neptunium too high and the empty ones too low, so the real gap may be much wider than r²SCAN's, as it was by 1.5 to 2 eV in our tests of three dioxides.", "With spin–orbit coupling a gap in r²SCAN is usually too narrow, so it needn't be nearer the real one than the gap without."], "caution": "Some of these results are doubtful; see the notes after them.", "values": {"magnetic_order": "antiferromagnetic", "kind_of_order_is_decided_in_this_method": true, "net_moment_μB_per_formula_unit": 0.0, "site_moments_μB": {"Np": [1.0, -1.0], "O1": [0.04, -0.04], "O2": [0.03, -0.03]}, "with_spin_orbit": {"sizes_of_spin_moments_μB": {"Np": 0.93}}, "without_it_on_the_same_k_points": {"sizes_of_spin_moments_μB": {"Np": 1.0}}, "list_of_orders": [{"order": "the ground state's order (spins opposed in all of the Np–Np pairs at 5.91 Å, all at 5.99 Å and half at 6.06 Å)", "energy_meV_per_magnetic_atom": -3.1}, {"order": "spins opposed in all of the Np–Np pairs at 5.91 Å, none at 5.99 Å and half at 6.06 Å", "energy_meV_per_magnetic_atom": -1.9}, {"order": "spins opposed in none of the Np–Np pairs at 5.91 Å, all at 5.99 Å and all at 6.06 Å", "energy_meV_per_magnetic_atom": -1.3}, {"order": "spins opposed in none of the Np–Np pairs at 5.91 Å, all at 5.99 Å and none at 6.06 Å", "energy_meV_per_magnetic_atom": -0.9}, {"order": "parallel spins", "energy_meV_per_magnetic_atom": 0}]}, "structure": {"cell": {"a": 10.585, "b": 5.91, "c": 5.987, "beta": 124.13}, "sites": [["Sr", "4i", 0.2507, 0, 0.7255], ["Hg", "2a", 0, 0, 0], ["Np", "2d", 0, 0.5, 0.5], ["O", "4i", 0.2851, 0, 0.1711], ["O", "8j", 0.067, 0.2571, 0.3322]], "relaxed_in": "r²SCAN", "starting_structure": "a calculated one from the Alexandria database"}, "ground_state": {"method": "r²SCAN", "program": "dft", "energy_above_hull_meV_per_atom": 62}, "notes_on_the_results": {"notes": ["By their coarse meshes of k-points, the list's energies can be several meV off.", "Spins are opposed in all of the Np–Np pairs at 5.91 Å and in all at 5.99 Å. The spins form alternating (1 1 −1) layers, 4.2 Å apart.", "This is the lowest state found from seven collinear starts. The list's distances and energies, per Np, are from rougher runs with fewer k-points, on the structure relaxed from parallel spins. With the full k-points, and relaxed only where that promised a gain, this state lies 3.1 meV per Np below parallel spins. Relaxing this order promised next to no gain, so its structure is the one to which the parallel start relaxed. The list leaves out further states, from −0.8 up."]}}